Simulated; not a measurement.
{"material": "amorphous Zr₁O₁.₇₁N₀.₁₉ on monolayer MoS₂", "family": "amorphous insulators on monolayer channels", "design": {"channel": "MoS2", "host": "Zr", "guest": null, "share": 0.3, "nitrogen": 0.1}, "what": "one periodic stack of amorphous Zr₁O₁.₇₁N₀.₁₉ and monolayer MoS₂, with two interfaces", "formula": "Mo12Zr38H8N8O68S24", "method": "A stack is periodic, with one perfect trigonal prismatic sheet of 12 formula units between the two faces of a film of the insulator. The film was melted and quenched alone by the learned potential PET-MAD, with every mass set to 25 u, and four hydrogens on each face, which extra anions balance (two H₂O in an oxide). Restraints kept it within 21 Å, the anions apart, and each hydrogen on an anion near its face. That potential, with D3's dispersion, laid the sheet on the film and set the stack's height. Then r²SCAN+rVV10 relaxed its atoms for up to about eight steps at Γ, and r²SCAN at one other k-point lined up the sheet and the film's middle by the potentials at their atoms. The insulator's edges are medians over 6 cells of the glass alone, which PET-MAD quenched and r²SCAN relaxed. They are from PBE0 with 1/ε∞ of exact exchange, in one snapshot of PET-MAD's zero-point and 300 K vibrations. The sheet is cut from the 2H crystal, as r²SCAN+rVV10 relaxes that. Its edges are the free sheet's in HSE06, each moved as spin–orbit coupling moves r²SCAN's. The code is our DFT code, but for the crystal, the spin–orbit shifts and the glass's ε∞, which are VASP's.", "check_against_measurements": {"summary": "This method failed its check, against 20 barriers for holes by photoemission on MoS₂ and WS₂ of one or more layers. A change of insulator was 1.31 eV off (root mean square), where 0.5 was allowed and predicting no change gives 1.28. The values were 1.0 eV off, and the worst, one each of TiO₂ and ZnO, 2.5 eV. Three changes of channel on silica were 0.95 eV off, against 0.57. Six conduction edges by internal photoemission were from 0.4 eV too low to 1.4 eV too high. These figures are from before hydrogen was tethered to the anions in the melt. The channel's gap, which the barrier for electrons subtracts, is unchecked, as are the density, the permittivity and the bonds.", "properties": {}}, "caveats": ["The barriers rest on the dipoles of the film's faces, which the potential and the assumed amount of hydrogen set, and the standard errors leave that out. The potential feels no long-range field, and nothing keeps a film unpolarised. So a stack's barriers are for the film's middle, between faces whose own can differ by 2 eV. An insulator that is grown on a sheet may meet it quite differently, and its screening of the sheet's gap isn't included.", "A stack has a gap if r²SCAN gives it over 0.3 eV at its one k-point. The others are averaged in, and the mean is unsound if they are the majority.", "By our own rule, a cell is partly crystallised if its cations' strongest Bragg peak is over half a perfect crystal's. Glassy ones have 0.15 to 0.4 of it, and some lie between.", "The hybrid's gaps of these glasses can miss those of real films by about 2 eV either way. Silica's is 9.9 eV against a measured 8.9 (Afanas'ev and Stesmans, 2000).", "The quick quench leaves defects in some films, such as molecules of water, or silicon with under four anions."], "against_photoemission": "This very pair wasn't compared. In the check's ZrO₂ on monolayer MoS₂, the barrier for holes is 1.51 eV below one group's measured value. In the check's ZrO₂ on multilayer MoS₂, the barrier for holes is 0.23 eV above one group's measured value. Those two groups' measurements conflict by about 1.7 eV, once the calculated change with thickness is allowed for. Nitrogen moves the valence edge, and this design may miss by another amount.", "this_stack": {"electron_barrier_ev": 1.295, "hole_barrier_ev": 1.353, "r2scan_gap_at_one_k_point_ev": 2.097}, "mean_of_all_stacks": {"electron_barrier_ev": 1.592, "hole_barrier_ev": 1.056, "percent_with_a_gap": 100.0}, "partly_crystallised": false, "strongest_bragg_peak_of_the_cations": 0.491, "closest_pair_across_without_hydrogen": {"atoms": "S–O", "angstrom": 2.9}, "hydrogens_on_no_anion": 0, "quench_ps": 13.8, "structure_from_learned_potential": {"lattice_angstrom": [[11.0, 0.0, 0.0], [-5.5, 9.526, 0.0], [0.0, 0.0, 24.619]], "sites_fractional": [["Mo", 0.1718, 0.6833, 0.06], ["S", 0.8388, 0.3482, 0.9958], ["S", 0.8377, 0.3491, 0.1222], ["Mo", 0.3381, 0.0144, 0.0594], ["S", 0.0052, 0.6817, 0.9958], ["S", 0.0033, 0.6811, 0.1224], ["Mo", 0.1718, 0.1812, 0.0594], ["S", 0.8385, 0.8473, 0.9956], ["S", 0.8378, 0.8472, 0.1221], ["Mo", 0.34, 0.5158, 0.06], ["S", 0.0052, 0.1818, 0.9966], ["S", 0.0045, 0.1812, 0.1225], ["Mo", 0.5032, 0.8461, 0.0589], ["S", 0.1746, 0.5183, 0.9983], ["S", 0.1722, 0.5159, 0.1228], ["Mo", 0.5047, 0.3477, 0.059], ["S", 0.1715, 0.0145, 0.9963], ["S", 0.1712, 0.0142, 0.1226], ["Mo", 0.6712, 0.6809, 0.0589], ["S", 0.3375, 0.3491, 0.9962], ["S", 0.3389, 0.3482, 0.1226], ["Mo", 0.8382, 0.0134, 0.0589], ["S", 0.5047, 0.6808, 0.9957], ["S", 0.5061, 0.682, 0.1225], ["Mo", 0.6708, 0.1816, 0.0589], ["S", 0.3374, 0.848, 0.9962], ["S", 0.3387, 0.849, 0.1227], ["Mo", 0.838, 0.515, 0.0588], ["S", 0.5038, 0.1809, 0.9958], ["S", 0.5049, 0.1818, 0.1223], ["Mo", 0.0046, 0.8473, 0.0592], ["S", 0.671, 0.514, 0.9957], ["S", 0.6714, 0.5146, 0.1219], ["Mo", 0.0051, 0.3488, 0.0596], ["S", 0.6708, 0.0138, 0.9959], ["S", 0.6702, 0.0131, 0.1208], ["O", 0.8372, 0.0764, 0.5685], ["Zr", 0.0578, 0.5745, 0.5058], ["O", 0.7036, 0.1239, 0.8494], ["Zr", 0.9546, 0.0344, 0.3875], ["O", 0.1021, 0.2541, 0.3797], ["O", 0.4134, 0.1863, 0.6481], ["O", 0.8444, 0.8376, 0.6454], ["O", 0.7304, 0.411, 0.2876], ["O", 0.2996, 0.0343, 0.2752], ["N", 0.5213, 0.6199, 0.7443], ["O", 0.114, 0.9764, 0.375], ["Zr", 0.4836, 0.2994, 0.4879], ["Zr", 0.2925, 0.1327, 0.8073], ["O", 0.319, 0.9518, 0.5908], ["O", 0.6192, 0.4598, 0.689], ["O", 0.8471, 0.8177, 0.3782], ["Zr", 0.3853, 0.948, 0.5136], ["O", 0.5521, 0.6672, 0.6316], ["Zr", 0.999, 0.5069, 0.634], ["N", 0.1148, 0.4603, 0.7935], ["N", 0.5629, 0.1472, 0.3295], ["Zr", 0.3099, 0.3791, 0.3899], ["O", 0.9917, 0.7113, 0.516], ["O", 0.9988, 0.6945, 0.6395], ["O", 0.129, 0.7478, 0.8457], ["Zr", 0.5325, 0.9878, 0.8057], ["Zr", 0.0169, 0.8485, 0.7032], ["N", 0.9965, 0.162, 0.8485], ["O", 0.8831, 0.4926, 0.855], ["O", 0.5852, 0.2604, 0.429], ["O", 0.597, 0.5296, 0.4792], ["N", 0.9659, 0.6561, 0.7523], ["Zr", 0.227, 0.3797, 0.8499], ["O", 0.7612, 0.1447, 0.4725], ["O", 0.8099, 0.3204, 0.3796], ["O", 0.9585, 0.6861, 0.2951], ["O", 0.4237, 0.8102, 0.6614], ["Zr", 0.8062, 0.2801, 0.2936], ["O", 0.3723, 0.7848, 0.7923], ["O", 0.3838, 0.0283, 0.8335], ["Zr", 0.5786, 0.5874, 0.5581], ["O", 0.0694, 0.9651, 0.6016], ["O", 0.4617, 0.2818, 0.7693], ["O", 0.8259, 0.7985, 0.7438], ["O", 0.9238, 0.0186, 0.4638], ["Zr", 0.6677, 0.7963, 0.6957], ["O", 0.8003, 0.3952, 0.6707], ["O", 0.0647, 0.3915, 0.8967], ["O", 0.7117, 0.5708, 0.8121], ["O", 0.6423, 0.1595, 0.6278], ["N", 0.1571, 0.5428, 0.5789], ["Zr", 0.7613, 0.4787, 0.7494], ["O", 0.2803, 0.2334, 0.8691], ["Zr", 0.0251, 0.4069, 0.3884], ["Zr", 0.7513, 0.2007, 0.5499], ["O", 0.2199, 0.8181, 0.3525], ["Zr", 0.6681, 0.6623, 0.4134], ["O", 0.0676, 0.9423, 0.7944], ["Zr", 0.174, 0.6624, 0.7726], ["Zr", 0.9925, 0.739, 0.3699], ["O", 0.9122, 0.1902, 0.7584], ["O", 0.7634, 0.0083, 0.6775], ["O", 0.2703, 0.5456, 0.3841], ["O", 0.7524, 0.7816, 0.5381], ["O", 0.7772, 0.3142, 0.7682], ["O", 0.2394, 0.3061, 0.7702], ["Zr", 0.6036, 0.6826, 0.8182], ["Zr", 0.3363, 0.6149, 0.6323], ["O", 0.5696, 0.973, 0.5331], ["N", 0.3245, 0.1014, 0.5059], ["O", 0.0741, 0.3989, 0.4772], ["O", 0.7829, 0.5642, 0.3909], ["O", 0.1586, 0.5641, 0.6919], ["O", 0.7697, 0.1543, 0.2334], ["Zr", 0.9297, 0.7278, 0.8266], ["N", 0.0623, 0.6049, 0.4169], ["O", 0.7311, 0.5523, 0.5892], ["O", 0.6152, 0.8067, 0.4413], ["O", 0.382, 0.2497, 0.3661], ["Zr", 0.2712, 0.1232, 0.5829], ["Zr", 0.7655, 0.1925, 0.6999], ["O", 0.3144, 0.3547, 0.4691], ["Zr", 0.3233, 0.0383, 0.3537], ["Zr", 0.7364, 0.9401, 0.5004], ["O", 0.4202, 0.5515, 0.8563], ["O", 0.8225, 0.8287, 0.8502], ["O", 0.4536, 0.3622, 0.57], ["Zr", 0.9544, 0.0654, 0.6316], ["O", 0.5258, 0.5158, 0.3649], ["O", 0.7969, 0.0747, 0.3622], ["O", 0.0089, 0.3987, 0.3087], ["Zr", 0.8953, 0.2891, 0.8342], ["Zr", 0.434, 0.4185, 0.7222], ["O", 0.6077, 0.2638, 0.5403], ["O", 0.2664, 0.7427, 0.4908], ["O", 0.2879, 0.4246, 0.6706], ["Zr", 0.6131, 0.3405, 0.6208], ["Zr", 0.6524, 0.111, 0.4008], ["O", 0.1424, 0.2217, 0.5815], ["Zr", 0.903, 0.9997, 0.7906], ["Zr", 0.2031, 0.3896, 0.5328], ["Zr", 0.909, 0.7532, 0.5786], ["O", 0.9671, 0.2856, 0.6578], ["Zr", 0.1107, 0.3528, 0.7246], ["Zr", 0.625, 0.3782, 0.3573], ["O", 0.4329, 0.9584, 0.4219], ["O", 0.2297, 0.913, 0.7093], ["O", 0.3846, 0.5657, 0.5515], ["Zr", 0.2801, 0.7278, 0.4074], ["Zr", 0.4066, 0.9828, 0.667], ["O", 0.0351, 0.0603, 0.7065], ["O", 0.5582, 0.0641, 0.73], ["O", 0.669, 0.8925, 0.784], ["O", 0.8898, 0.4115, 0.5595], ["H", 0.7368, 0.0831, 0.2059], ["H", 0.2324, 0.9535, 0.255], ["H", 0.8777, 0.597, 0.2838], ["H", 0.5385, 0.1226, 0.2894], ["H", 0.0805, 0.4843, 0.9047], ["H", 0.2123, 0.8385, 0.853], ["H", 0.8003, 0.4594, 0.8774], ["H", 0.9956, 0.1302, 0.8876]]}, "structure_after_r2scan": {"lattice_angstrom": [[11.0, 0.0, 0.0], [-5.5, 9.526, 0.0], [0.0, 0.0, 24.619]], "sites_fractional": [["Mo", 0.2096, 0.7115, 0.0529], ["S", 0.8755, 0.3768, 0.9899], ["S", 0.875, 0.377, 0.1164], ["Mo", 0.3763, 0.0443, 0.0522], ["S", 0.0423, 0.7106, 0.9892], ["S", 0.0423, 0.7106, 0.1162], ["Mo", 0.2098, 0.2108, 0.053], ["S", 0.8771, 0.8778, 0.9889], ["S", 0.876, 0.8772, 0.116], ["Mo", 0.377, 0.5444, 0.0532], ["S", 0.0438, 0.2114, 0.9901], ["S", 0.0424, 0.2102, 0.1165], ["Mo", 0.542, 0.8765, 0.0518], ["S", 0.211, 0.5454, 0.9907], ["S", 0.2098, 0.5448, 0.1166], ["Mo", 0.5427, 0.3772, 0.0524], ["S", 0.2091, 0.0443, 0.9891], ["S", 0.2099, 0.0437, 0.1161], ["Mo", 0.7098, 0.711, 0.0522], ["S", 0.3757, 0.3777, 0.9895], ["S", 0.3768, 0.3774, 0.1164], ["Mo", 0.8765, 0.0437, 0.0525], ["S", 0.5426, 0.7099, 0.9887], ["S", 0.5438, 0.7117, 0.1159], ["Mo", 0.7087, 0.2105, 0.0526], ["S", 0.3752, 0.8772, 0.9886], ["S", 0.3768, 0.8781, 0.1158], ["Mo", 0.8757, 0.5438, 0.0527], ["S", 0.5428, 0.2109, 0.9887], ["S", 0.5425, 0.2106, 0.116], ["Mo", 0.0428, 0.8774, 0.0527], ["S", 0.7096, 0.544, 0.9888], ["S", 0.7091, 0.5442, 0.1158], ["Mo", 0.0427, 0.3775, 0.0533], ["S", 0.7098, 0.044, 0.9888], ["S", 0.7082, 0.0421, 0.1147], ["O", 0.8259, 0.0609, 0.5706], ["Zr", 0.0477, 0.5685, 0.5064], ["O", 0.6882, 0.1258, 0.8521], ["Zr", 0.9504, 0.0311, 0.3892], ["O", 0.1059, 0.2521, 0.3818], ["O", 0.3969, 0.1688, 0.6505], ["O", 0.8235, 0.8269, 0.6439], ["O", 0.7355, 0.4037, 0.2946], ["O", 0.301, 0.0668, 0.2848], ["N", 0.5103, 0.6092, 0.7437], ["O", 0.1091, 0.9738, 0.3787], ["Zr", 0.4587, 0.2736, 0.4853], ["Zr", 0.2711, 0.1234, 0.811], ["O", 0.311, 0.938, 0.5936], ["O", 0.5987, 0.4405, 0.6882], ["O", 0.8413, 0.8152, 0.3786], ["Zr", 0.3839, 0.9444, 0.5174], ["O", 0.537, 0.65, 0.6297], ["Zr", 0.9809, 0.4916, 0.6341], ["N", 0.1034, 0.459, 0.7926], ["N", 0.5582, 0.1434, 0.3348], ["Zr", 0.3099, 0.3772, 0.3967], ["O", 0.9756, 0.6988, 0.5182], ["O", 0.9729, 0.6751, 0.6418], ["O", 0.1186, 0.7403, 0.8455], ["Zr", 0.5168, 0.9823, 0.8097], ["Zr", 0.0018, 0.8386, 0.704], ["N", 0.978, 0.151, 0.8485], ["O", 0.8729, 0.4921, 0.8588], ["O", 0.6018, 0.2585, 0.4368], ["O", 0.5693, 0.5079, 0.4759], ["N", 0.951, 0.6495, 0.7529], ["Zr", 0.2172, 0.3807, 0.8499], ["O", 0.7513, 0.1263, 0.4759], ["O", 0.8127, 0.3209, 0.3842], ["O", 0.9571, 0.6814, 0.2993], ["O", 0.4259, 0.8007, 0.6649], ["Zr", 0.8033, 0.264, 0.2985], ["O", 0.3591, 0.7823, 0.7922], ["O", 0.3623, 0.0174, 0.8363], ["Zr", 0.5573, 0.564, 0.556], ["O", 0.0576, 0.9471, 0.6095], ["O", 0.4381, 0.2653, 0.7701], ["O", 0.8061, 0.7901, 0.743], ["O", 0.9144, 0.0095, 0.4649], ["Zr", 0.6453, 0.7847, 0.6929], ["O", 0.7838, 0.3827, 0.6715], ["O", 0.0544, 0.3921, 0.8954], ["O", 0.6993, 0.5598, 0.8123], ["O", 0.6287, 0.1439, 0.6308], ["N", 0.1408, 0.531, 0.579], ["Zr", 0.7475, 0.4732, 0.7476], ["O", 0.2635, 0.2314, 0.8717], ["Zr", 0.0271, 0.4041, 0.3897], ["Zr", 0.7348, 0.1819, 0.5527], ["O", 0.222, 0.8218, 0.3567], ["Zr", 0.6612, 0.6558, 0.4139], ["O", 0.0547, 0.933, 0.7945], ["Zr", 0.1633, 0.6622, 0.7703], ["Zr", 0.9919, 0.7401, 0.3734], ["O", 0.8999, 0.1865, 0.76], ["O", 0.7529, 0.0005, 0.6825], ["O", 0.2728, 0.544, 0.3906], ["O", 0.7339, 0.757, 0.535], ["O", 0.7654, 0.312, 0.77], ["O", 0.2241, 0.3, 0.7716], ["Zr", 0.5946, 0.6771, 0.8179], ["Zr", 0.3234, 0.603, 0.6325], ["O", 0.5615, 0.9482, 0.537], ["N", 0.2994, 0.0797, 0.5067], ["O", 0.0544, 0.3867, 0.4784], ["O", 0.7876, 0.5676, 0.398], ["O", 0.1458, 0.5578, 0.6906], ["O", 0.7587, 0.1536, 0.2324], ["Zr", 0.9175, 0.7162, 0.8288], ["N", 0.0625, 0.603, 0.4177], ["O", 0.7109, 0.532, 0.5884], ["O", 0.6063, 0.8009, 0.4393], ["O", 0.3881, 0.2411, 0.3938], ["Zr", 0.2549, 0.1054, 0.5848], ["Zr", 0.7514, 0.1839, 0.7027], ["O", 0.2907, 0.34, 0.475], ["Zr", 0.3203, 0.0369, 0.362], ["Zr", 0.7243, 0.9238, 0.5022], ["O", 0.4097, 0.5487, 0.8565], ["O", 0.8112, 0.8178, 0.8501], ["O", 0.4398, 0.3404, 0.5686], ["Zr", 0.9412, 0.0533, 0.6339], ["O", 0.5264, 0.5048, 0.3647], ["O", 0.8026, 0.087, 0.3606], ["O", 0.0061, 0.3868, 0.3101], ["Zr", 0.8814, 0.2825, 0.8354], ["Zr", 0.4172, 0.4054, 0.7228], ["O", 0.5703, 0.2147, 0.5414], ["O", 0.2581, 0.7393, 0.4938], ["O", 0.2732, 0.4143, 0.6709], ["Zr", 0.595, 0.3217, 0.6204], ["Zr", 0.6503, 0.1088, 0.4055], ["O", 0.1269, 0.2034, 0.5852], ["Zr", 0.886, 0.9899, 0.7893], ["Zr", 0.1769, 0.3699, 0.5355], ["Zr", 0.8883, 0.7355, 0.5808], ["O", 0.9526, 0.2773, 0.659], ["Zr", 0.0972, 0.3476, 0.7257], ["Zr", 0.638, 0.378, 0.3652], ["O", 0.4319, 0.9582, 0.4273], ["O", 0.2121, 0.8817, 0.7105], ["O", 0.3632, 0.5422, 0.554], ["Zr", 0.2809, 0.7272, 0.4113], ["Zr", 0.3947, 0.9673, 0.6704], ["O", 0.0184, 0.0479, 0.7096], ["O", 0.5447, 0.0568, 0.7336], ["O", 0.6526, 0.8854, 0.7896], ["O", 0.8674, 0.3939, 0.5608], ["H", 0.728, 0.0785, 0.2067], ["H", 0.23, 0.0039, 0.2599], ["H", 0.8807, 0.5889, 0.2881], ["H", 0.5319, 0.1295, 0.2945], ["H", 0.0653, 0.4848, 0.8992], ["H", 0.2022, 0.8325, 0.8515], ["H", 0.7764, 0.4519, 0.8706], ["H", 0.9855, 0.1235, 0.8874]]}, "definitions": "The barrier for holes is the channel's valence edge less the insulator's, and that for electrons is the insulator's conduction edge less the channel's. By our own rule, the glass's valence edge passes over one filled level for every 20 anions, which in oxides usually puts it 0.2 to 0.7 eV under the highest, and with nitrogen can put it further. Its conduction edge passes over up to as many empty levels that are spread over fewer than ten atoms.", "run_times": ["r²SCAN and HSE06 on the channel in our DFT code, 2 runs (3 to 12 atoms): 8 to 30 s each on 16 vCPUs (AMD EPYC, Intel Xeon).", "melt, quench and vibrations of the glass with PET-MAD, 6 runs (99 atoms): 1,173 to 2,043 s each on 4 vCPUs (AMD EPYC, Intel Xeon).", "r²SCAN relaxation of the glass in our DFT code, 6 runs (99 atoms): 108 to 392 s each on 16 vCPUs (AMD EPYC).", "levels of the glass in our DFT code, once with HSE06 and twice with dielectric-dependent PBE0, 6 runs (99 atoms): 217 to 528 s each on 16 vCPUs (AMD EPYC, Intel Xeon).", "melt and quench of the film with PET-MAD, 16 runs (122 atoms): 1,449 to 2,379 s each on 4 vCPUs (AMD EPYC).", "relaxation of the sheet on the film with PET-MAD and D3, 16 runs (158 atoms): 440 to 732 s each on 4 vCPUs (AMD EPYC).", "r²SCAN+rVV10 relaxation of the stack in our DFT code, 16 runs (158 atoms): 68 to 264 s each on 16 vCPUs (AMD EPYC, Intel Xeon)."]}